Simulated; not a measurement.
{"formula": "Cs3ReO5", "space_group": "Cmcm", "property": "dielectric response", "method": {"name": "r²SCAN perturbation theory, at 0 K", "program": "dft", "known_error": "In our tests against measurements, in r²SCAN, electronic permittivities under 5, in transition metals' compounds, were typically 10% off (4 crystals), and static ones under 20 were 4% off (85, mostly measured at room temperature)."}, "notes": ["The indices and the reflectance, at normal incidence, hold well below the gap and above the vibrations, and the polarisability is by Clausius and Mossotti's relation. A single permittivity is a mean over directions, and the single index and the reflectance follow from the mean electronic permittivity. The principal indices are listed lowest first, and the birefringence is their spread.", "Tensors have x along a and y in the plane of a and b, and a Born tensor is that of the atom at its site's listed position, with a row for each direction of the field. An element's sites are numbered in the structure's order.", "The listed frequencies are harmonic, at Γ and transverse, with each degenerate set given once. Stability away from Γ wasn't calculated.", "The values leave out spin–orbit coupling.", "The remaining notes are on the crystal's structure and ground state.", "The gap in r²SCAN is typically 20 to 30% too narrow, by our tests."], "structure": {"cell": {"a": 9.739, "b": 8.764, "c": 9.137}, "sites": [["Cs", "4c", 0, 0.1986, 0.25], ["Cs", "8e", 0.2684, 0, 0], ["Re", "4c", 0, 0.7442, 0.25], ["O", "4c", 0, 0.5395, 0.25], ["O", "8f", 0, 0.1587, 0.5772], ["O", "8g", 0.1901, 0.7498, 0.25]], "relaxed_in": "r²SCAN", "starting_structure": "a calculated one from the Materials Cloud three-dimensional crystals database, as copied in the data set Massive Atomic Diversity"}, "values": {"static_permittivity": 10.2, "electronic_permittivity": 3.13, "ionic_permittivity": 7.1, "refractive_index": 1.77, "principal_refractive_indices": [1.723, 1.745, 1.838], "birefringence": 0.115, "reflectance_below_the_gap": 0.077, "electronic_polarisability_Å3_per_formula_unit": 19.3, "static_permittivity_tensor": [[9.7, 0, 0], [0, 9.68, 0], [0, 0, 11.3]], "electronic_permittivity_tensor": [[3.38, 0, 0], [0, 2.97, 0], [0, 0, 3.04]], "born_charges_e": [{"site": "Cs1", "mean": 1.57, "tensor": [[1.67, 0, 0], [0, 1.46, 0], [0, 0, 1.56]]}, {"site": "Cs2", "mean": 1.37, "tensor": [[1.38, 0, 0], [0, 1.32, 0.13], [0, 0, 1.41]]}, {"site": "Re", "mean": 4.92, "tensor": [[6.44, 0, 0], [0, 3.94, 0], [0, 0, 4.38]]}, {"site": "O1", "mean": -1.66, "tensor": [[-1.18, 0, 0], [0, -3.06, 0], [0, 0, -0.75]]}, {"site": "O2", "mean": -1.72, "tensor": [[-1.21, 0, 0], [0, -1.25, -0.94], [0, -1.05, -2.71]]}, {"site": "O3", "mean": -2.06, "tensor": [[-3.64, 0.01, 0], [0, -1.24, 0], [0, 0, -1.29]]}], "infrared_active_frequencies_cm-1": [41, 47, 57, 72, 76, 78, 86, 89, 90, 118, 153, 196, 325, 330, 383, 447, 642, 667, 751, 770, 877], "permittivity_that_each_adds": [0.86, 0.1, 0.47, 0.86, 0.62, 0.45, 0.43, 0.91, 0.81, 0.1, 0.22, 0.13, 0.15, 0.13, 0.26, 0.01, 0.32, 0.0, 0.16, 0.12, 0.0], "other_optical_frequencies_cm-1": [42, 46, 47, 49, 57, 59, 60, 64, 69, 73, 87, 92, 93, 97, 110, 111, 130, 139, 217, 329, 353, 385, 436, 460, 461, 638, 666, 767, 792, 878], "highest_polar_longitudinal_frequency_cm-1": 877}, "ground_state": {"method": "r²SCAN", "program": "dft", "energy_above_hull_meV_per_atom": 0, "magnetic_order": "none"}, "notes_on_the_results": {"notes": ["Of the 7.10 that the ions add to the mean permittivity, 0.91 comes from the vibration at 89 cm⁻¹ (kinetic energy 49% Cs, 27% O and 24% Re), 0.86 from that at 72 cm⁻¹ (72% Cs and 18% Re) and 0.86 from that at 41 cm⁻¹ (72% Cs and 24% O). The polar vibrations' mean frequency, weighted by what each adds and taken over inverse squares, is 73 cm⁻¹.", "The lowest optical vibration's kinetic energy is 72% Cs and 24% O, and the highest one's 100% O.", "The structure's symmetry forbids piezoelectricity."]}, "run_times": {"this_property": ["r²SCAN DFPT Γ-point phonons, permittivity and Born charges with their ground state (18 atoms, 32 k-points, further k-points of its own for the field's response): 46 s on 16 vCPUs (AMD EPYC)."]}}